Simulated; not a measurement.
{"what": "The passage of one Ir atom through monolayer 1H-MoS₂ with O in place of one S of the upper face.", "series": ["Metals through monolayer 1H-MoS₂ with O in place of one S of the upper face (the metal changes)", "Ir through openings in monolayer 1H-MoS₂ (the opening changes)", "Ir through sheets with O in place of one chalcogen of the upper face (the sheet changes)"], "method": "Plane-wave PAW DFT in our DFT code, with a smooth cutoff about 570 eV, Gaussian smearing of 0.01 eV, a dipole correction and a search for lower electronic states at each minimum and top. Structures, and every value that names no other method, are from r²SCAN+rVV10 on Γ alone, at its own lattice constant. The values of HSE06+rVV10, rev-vdW-DF2, RPBE are single points at those structures, and not their own minima or saddles. HSE06's rVV10 has our DFT code's own fitted damping. RPBE has no dispersion. Each value under energies includes the change that r²SCAN+rVV10 gave on a Γ-centred 3×3 k-mesh. The periodic cell is neutral, with one guest, and the sheet free-standing, with no substrate, metal film or field. Energies are static, with no zero-point or thermal terms, and with collinear spin and no spin–orbit coupling.", "search": "The learned potential PET-MAD-S 1.6 proposed the structures: it dropped the atom on up to ten spots of each face (or of one, where they're alike) and put it at 16 random places in the sheet, all within 2.4 Å of the defect's middle, and relaxed 14 ways through, of which 2 had their minima relaxed in DFT. The minima and tops given here were then relaxed in r²SCAN+rVV10, with every atom free and the cell fixed, the tops by a climbing elastic band. The atom was also dropped into the widest channel in r²SCAN+rVV10 itself. The path is the lowest over all those hops, which may be joined through copies by symmetry. Hops that looked far lower than the highest weren't climbed. No path was tried on which the atom stays behind in place of one of the sheet's, so a lower route may exist.", "lab_check": "The barriers are unchecked, as we found no measured one for a metal's passage through a known opening. Against related measurements, mostly on supported sheets or bulk crystals, r²SCAN+rVV10 missed two of our marks. Taking a top under the free atom's energy plus 0.3 eV as passable, it gave 4 of 5 reported outcomes (3 of them inferred with DFT's help), but not the only one that was blocked, Au at bilayer silica. For K on graphene it gave a binding 46% (0.46 eV) stronger, and a height just over 7% lower, than those on graphite, against marks of 25% and 7%. It met our marks on 6 bond lengths in graphene's holes (1.2% off on average; 4 are EXAFS fits of N-doped carbon powders) and on adatoms' sites and magnetism (5 of 6 right, but not Co's site).", "known_errors": "The search can miss a lower path or minimum. A second one, with other random starts and twice the effort, moved 5 of 58 random cases' barriers by over 0.1 eV: one down by 0.4 eV (53%), and four up by 8 to 14%. Another learned potential led DFT to a barrier over 0.1 eV lower in 2 of 27 (by 4 to 5%), and to such a deeper minimum in 1 of 28 (by 7% of its binding). Cells about twice as large moved 10 barriers by 0.05 eV on average (1.5% of their mean, but 45% of the smallest), and their binding energies by up to 7%, though the cases that depend most on the k-mesh weren't among them. In 4 cases VASP, on the same structures, differed by up to 0.02 eV in the barrier (at most 8%) and up to 0.13 eV in the binding energy (29% of that one).", "definitions": "A minimum counts if the guest has pulled none of the sheet's atoms from its place and lies within 3.2 Å of the defect's axis, or else only where no other was found. A landing is the lowest such one that an atom dropped from that side relaxed into, which can lie within the sheet, or at which the proposed paths stopped at over 2.1 Å from the middle on that side, if the way from there has the same top. A barrier is the path's top over that landing, so it leaves out the energy to get away again afterwards. The binding energy is the free atom's and the empty sheet's, less that of the deepest minimum that counts, which needn't lie on the path. A height is over the sheet's middle plane, as that lies about the atom. The solid metal is fcc Ir.", "empty_sheet": {"cell": "Mo27S53O1", "unstrained_lattice_constant_A": 3.172, "faces_are_alike": false, "widest_straight_channel_radius_to_the_nuclei_A": 1.78, "cell_moment_muB": {"r²SCAN+rVV10": 0.0, "HSE06+rVV10": 0.0, "rev-vdW-DF2": 0.0, "RPBE": 0.0}, "highest_filled_and_lowest_empty_level_from_the_upper_vacuum_eV": {"r²SCAN+rVV10": [-6.13, -4.46], "HSE06+rVV10": [-6.46, -4.34]}, "about": "This is the lowest form that was found from starts near the plain cut. One whose atoms have hopped to other sites could be lower.", "largest_move_as_the_opening_relaxed_A": 0.18}, "free_atom_moment_muB": {"r²SCAN+rVV10": 3.0, "HSE06+rVV10": 3.0, "rev-vdW-DF2": 3.0, "RPBE": 3.0}, "energies": {"barrier_from_above_eV": {"r²SCAN+rVV10": 2.28, "HSE06+rVV10": 2.04, "rev-vdW-DF2": 2.3, "RPBE": 2.6}, "barrier_from_below_eV": {"r²SCAN+rVV10": 2.87, "HSE06+rVV10": 2.61, "rev-vdW-DF2": 2.85, "RPBE": 3.17}, "binding_energy_eV": {"r²SCAN+rVV10": 3.21, "HSE06+rVV10": 3.02, "rev-vdW-DF2": 3.47, "RPBE": 2.47}, "top_over_the_free_atom_eV": {"r²SCAN+rVV10": -0.34, "HSE06+rVV10": -0.41, "rev-vdW-DF2": -0.62, "RPBE": 0.7}, "deepest_minimum_over_the_solid_metal_eV": {"r²SCAN+rVV10": 4.37}, "top_over_the_solid_metal_eV": {"r²SCAN+rVV10": 7.25}, "deepest_minimum_over_an_adatom_on_the_perfect_sheet_eV": {"r²SCAN+rVV10": -0.01, "HSE06+rVV10": 0.01, "rev-vdW-DF2": -0.01, "RPBE": -0.02}, "top_over_an_adatom_on_the_perfect_sheet_eV": {"r²SCAN+rVV10": 2.86, "HSE06+rVV10": 2.61, "rev-vdW-DF2": 2.83, "RPBE": 3.15}}, "agreement": {"barrier_from_above": "The 4 functionals span 0.56 eV (25% of r²SCAN+rVV10's value), and agree on the sign.", "binding_energy": "The 4 functionals span 1.00 eV (31% of r²SCAN+rVV10's value), and agree on the sign.", "top_over_the_free_atom": "The 4 functionals span 1.32 eV (388% of r²SCAN+rVV10's value), and differ in sign."}, "rates": {"about": "log₁₀ of the passages a second of an atom at the upper landing, by Arrhenius's law with an assumed, and not calculated, attempt frequency of 10¹³ per second. It leaves out getting away on the far side, and the atom's leaving by easier ways.", "at_100_C": {"r²SCAN+rVV10": -17.8, "HSE06+rVV10": -14.6, "rev-vdW-DF2": -18.1, "RPBE": -22.1, "spread_in_decades": 7.6}, "at_400_C": {"r²SCAN+rVV10": -4.1, "HSE06+rVV10": -2.3, "rev-vdW-DF2": -4.2, "RPBE": -6.5, "spread_in_decades": 4.2}}, "landing_from_above": {"height_A": 2.69, "nearest_neighbours_A": {"S": [2.13, 2.16], "Mo": [2.73]}, "guest_hirshfeld_moment_muB": 0.54, "guest_bader_charge_e": 0.15, "largest_move_of_a_sheet_atom_A": 0.39, "cell_moment_muB": {"r²SCAN+rVV10": 1.0, "HSE06+rVV10": 1.0, "rev-vdW-DF2": 1.0, "RPBE": 1.0}, "highest_filled_and_lowest_empty_level_from_the_upper_vacuum_eV": {"r²SCAN+rVV10": [-5.54, -4.96], "HSE06+rVV10": [-5.89, -4.64]}}, "landing_from_below": {"height_A": -2.66, "nearest_neighbours_A": {"S": [2.22, 2.22, 2.23], "Mo": [2.67]}, "guest_hirshfeld_moment_muB": 0.55, "guest_bader_charge_e": 0.19, "largest_move_of_a_sheet_atom_A": 0.21, "cell_moment_muB": {"r²SCAN+rVV10": 1.0, "HSE06+rVV10": 1.0, "rev-vdW-DF2": 1.0, "RPBE": 1.0}, "highest_filled_and_lowest_empty_level_from_the_upper_vacuum_eV": {"r²SCAN+rVV10": [-5.7, -5.34], "HSE06+rVV10": [-6.0, -5.02]}}, "top_of_the_path": {"height_A": 0.98, "nearest_neighbours_A": {"S": [2.24, 2.26, 2.31, 2.54], "Mo": [2.41, 2.62, 2.72]}, "guest_hirshfeld_moment_muB": 0.02, "guest_bader_charge_e": 0.04, "sheet_bonds_opened": ["Mo–S from 2.41 to 4.14 Å"], "largest_move_of_a_sheet_atom_A": 0.92, "cell_moment_muB": {"r²SCAN+rVV10": 1.0, "HSE06+rVV10": 1.0, "rev-vdW-DF2": 1.0, "RPBE": 1.0}, "highest_filled_and_lowest_empty_level_from_the_upper_vacuum_eV": {"r²SCAN+rVV10": [-5.58, -5.2], "HSE06+rVV10": [-5.92, -5.1]}, "energy_of_bending_the_sheet_alone_eV": 7.16}, "lower_minimum_with_an_atom_of_the_sheet_out_of_its_place": {"under_the_deepest_that_counts_eV": 0.15, "height_A": -2.12, "from_the_axis_A": 0.61, "nearest_neighbours_A": {"S": [2.09, 2.57, 2.57], "Mo": [2.57, 2.85, 2.85]}, "sheet_bonds_opened": ["Mo–S from 2.41 to 4.61 Å", "Mo–S from 2.41 to 3.79 Å", "Mo–S from 2.41 to 3.79 Å"]}, "path": {"about": "From above to below, in r²SCAN+rVV10, without the finer mesh. Energies count from the landing from above, and the images' include the smearing's entropy.", "steps": [{"minimum_eV": 0.0, "height_A": 2.69, "nearest_neighbours_A": {"S": [2.13, 2.16], "Mo": [2.73]}}, {"hop": "climbed", "top_eV": 0.41, "images_height_A": [2.69, 2.42, 2.02, 1.68, 1.44], "images_eV": [0.0, 0.12, 0.41, 0.1, -0.19], "images_cell_moment_muB": [1.0, 1.0, 1.0, 1.0, 1.0]}, {"minimum_eV": -0.19, "height_A": 1.44, "nearest_neighbours_A": {"Mo": [2.22, 2.79, 2.79], "S": [2.22, 2.22]}}, {"hop": "climbed", "top_eV": 2.23, "images_height_A": [1.44, 1.3, 0.98, 0.79, 0.27, 0.03], "images_eV": [-0.19, 0.39, 2.23, 2.2, 1.73, 1.42], "images_cell_moment_muB": [1.0, 1.0, 1.0, 1.0, 1.0, 1.0]}, {"minimum_eV": 1.42, "height_A": 0.03, "nearest_neighbours_A": {"S": [2.26, 2.26, 2.4, 2.44], "Mo": [2.33, 2.61, 2.68, 3.09]}}, {"hop": "climbed", "top_eV": 2.14, "images_height_A": [0.03, 0.11, -0.14, -0.37, -0.55, -0.68, -0.66], "images_eV": [1.42, 1.65, 2.14, 1.98, 1.73, 0.87, 0.65], "images_cell_moment_muB": [1.0, 1.0, 1.0, 1.0, 1.0, 1.0, 1.0]}, {"minimum_eV": 0.65, "height_A": -0.66, "nearest_neighbours_A": {"Mo": [2.31, 2.85, 2.89], "S": [2.32, 2.33, 2.34, 2.35]}}, {"hop": "not climbed, as it looked far lower than the highest"}, {"minimum_eV": -0.06, "height_A": -1.51, "nearest_neighbours_A": {"S": [2.21, 2.22, 2.25], "Mo": [2.28]}}, {"hop": "not climbed, as it looked far lower than the highest"}, {"minimum_eV": -0.59, "height_A": -2.66, "nearest_neighbours_A": {"S": [2.22, 2.22, 2.23], "Mo": [2.67]}}], "crosses_this_far_from_the_axis_A": 2.8, "higher_paths_tops_eV": [2.74]}, "structures": {"about": "Cartesian positions in Å, from r²SCAN+rVV10, of the guest and of 24 of the sheet's atoms about its way.", "cell": [[14.276, 8.242, 0.0], [-14.276, 8.242, 0.0], [0.0, 0.0, 17.0]], "empty": ["Mo 3.16 -1.82 -0.02", "Mo 1.52 0.88 -0.08", "S 3.10 0.01 1.53", "S 3.17 0.01 -1.58", "Mo -1.52 0.88 -0.08", "O 0.00 0.00 1.00", "S 0.00 0.00 -1.73", "S -1.55 2.68 1.53", "S -1.60 2.74 -1.58", "S 1.55 2.68 1.53", "S 1.60 2.74 -1.58", "Mo -1.57 -4.56 0.00", "S 0.00 -5.48 1.57", "S 0.00 -5.50 -1.55", "Mo -3.16 -1.82 -0.02", "S -1.54 -2.68 1.53", "S -1.57 -2.75 -1.58", "Mo 1.57 -4.56 0.00", "Mo 0.00 -1.75 -0.08", "S 1.54 -2.68 1.53", "S 1.57 -2.75 -1.58", "S -4.73 -2.73 1.56", "S -3.10 0.01 1.53", "S -3.17 0.01 -1.58"], "landing_from_above": ["Ir -0.06 -2.03 2.72", "Mo 3.18 -1.81 0.00", "Mo 1.53 0.91 -0.09", "S 3.10 0.03 1.52", "S 3.17 0.01 -1.59", "Mo -1.53 0.91 -0.08", "O 0.01 0.10 0.99", "S -0.01 -0.02 -1.71", "S -1.55 2.71 1.51", "S -1.60 2.74 -1.60", "S 1.56 2.71 1.50", "S 1.60 2.75 -1.62", "Mo -1.59 -4.59 0.06", "S 0.01 -5.51 1.59", "S -0.01 -5.49 -1.52", "Mo -3.17 -1.82 0.03", "S -1.79 -2.85 1.77", "S -1.54 -2.73 -1.46", "Mo 1.57 -4.59 0.03", "Mo 0.04 -1.72 0.01", "S 1.63 -2.74 1.58", "S 1.57 -2.74 -1.52", "S -4.78 -2.74 1.58", "S -3.08 0.03 1.55", "S -3.17 0.00 -1.56"], "landing_from_below": ["Ir 0.01 -1.91 -2.78", "Mo 3.18 -1.81 -0.03", "Mo 1.54 0.86 -0.10", "S 3.09 0.01 1.52", "S 3.19 0.02 -1.60", "Mo -1.54 0.86 -0.09", "O 0.00 -0.03 0.93", "S -0.01 0.13 -1.89", "S -1.55 2.66 1.53", "S -1.61 2.75 -1.58", "S 1.55 2.66 1.52", "S 1.61 2.75 -1.58", "Mo -1.58 -4.57 -0.02", "S 0.00 -5.47 1.55", "S 0.00 -5.51 -1.57", "Mo -3.18 -1.80 -0.03", "S -1.53 -2.67 1.48", "S -1.71 -2.79 -1.69", "Mo 1.58 -4.57 -0.02", "Mo 0.00 -1.77 -0.12", "S 1.53 -2.67 1.48", "S 1.72 -2.80 -1.69", "S -4.73 -2.73 1.56", "S -3.10 0.01 1.53", "S -3.20 0.02 -1.59"], "top_of_the_path": ["Ir -0.13 -3.01 1.18", "Mo 3.36 -1.93 -0.11", "Mo 1.50 1.18 -0.19", "S 3.02 0.01 1.36", "S 3.10 0.00 -1.65", "Mo -1.53 0.98 -0.10", "O 0.03 0.27 0.91", "S -0.01 0.23 -1.88", "S -1.55 2.77 1.49", "S -1.62 2.80 -1.63", "S 1.55 2.83 1.50", "S 1.59 2.96 -1.73", "Mo -1.87 -4.75 0.28", "S -0.01 -5.48 1.76", "S -0.09 -5.42 -1.33", "Mo -3.32 -1.85 0.23", "S -2.19 -2.99 2.10", "S -1.35 -2.66 -0.75", "Mo 1.76 -4.66 0.11", "Mo 0.76 -1.30 -0.26", "S 2.04 -2.84 1.70", "S 1.81 -2.92 -1.63", "S -4.96 -2.79 1.66", "S -3.08 0.08 1.58", "S -3.14 -0.09 -1.50"]}, "run_times": ["relaxation with r²SCAN+rVV10 in our DFT code (3 atoms): 6 s on 8 vCPUs (AMD EPYC).", "starting structures, relaxed by the learned potential PET-MAD-S 1.6 (81 atoms): 47 s on 4 vCPUs (AMD EPYC).", "r²SCAN+rVV10 relaxations in our DFT code, with searches for lower electronic states, 22 runs (81 to 82 atoms): 110 to 837 s each on 16 vCPUs (AMD EPYC).", "a search for resting places and paths, by the learned potential PET-MAD-S 1.6 (82 atoms): 2,962 s on 8 vCPUs (AMD EPYC).", "r²SCAN+rVV10 climbing elastic band in our DFT code, with a search for lower electronic states at its top, 7 runs (82 atoms): 1,210 to 2,481 s each on 16 vCPUs (AMD EPYC).", "single points in our DFT code, with searches for lower electronic states, by r²SCAN+rVV10, rev-vdW-DF2, RPBE, 5 runs (1 to 82 atoms): 139 to 875 s each on 16 vCPUs (AMD EPYC).", "HSE06+rVV10 single point in our DFT code, started from r²SCAN+rVV10's, with searches for lower electronic states, 5 runs (1 to 82 atoms): 32 to 67 s each on one H200.", "single points in our DFT code, with searches for lower electronic states, by r²SCAN+rVV10 (81 atoms): 623 s on 16 vCPUs (AMD EPYC).", "r²SCAN+rVV10 relaxation of the solid metal in our DFT code (1 atoms): 9 s on 8 vCPUs (AMD EPYC)."]}